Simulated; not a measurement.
{"formula": "Ni3Sn4", "space_group": "C2/m", "property": "a calculation that gave no result", "of": {"calculation": "a search for hops in a learned potential", "settings": {"ion": "Sn", "by": "vacancy"}}, "method": {"name": "a search for hops in a learned potential, for the crystal as relaxed in r²SCAN", "program": "UPET 0.3.1, and the DFT code"}, "notes": ["The remaining notes are on the crystal's structure and ground state.", "r²SCAN puts grey tin, the reference for Sn, about 0.1 eV per atom too far below white tin, the metal (against the real difference in Mehl et al., arXiv:2010.07168). So a metal's formation energy can be about 0.1 eV too high for each Sn atom, as our fit to measured intermetallics also finds, with a wide scatter. That changes its energy above the hull only where elemental Sn is a competing phase."], "structure": {"cell": {"a": 12.181, "b": 4.06, "c": 5.2, "beta": 105.09}, "sites": [["Ni", "2a", 0, 0, 0], ["Ni", "4i", 0.2154, 0, 0.3362], ["Sn", "4i", 0.1722, 0, 0.8126], ["Sn", "4i", 0.4274, 0, 0.6864]], "relaxed_in": "r²SCAN", "starting_structure": "a measured one from the Crystallography Open Database"}, "ground_state": {"method": "r²SCAN", "program": "dft", "energy_above_hull_meV_per_atom": 7, "magnetic_order": "none"}, "notes_on_the_results": {"notes": ["No barrier is given for Sn by vacancies, since the lowest path that was found between Sn's own sites needs a hop of 3.10 Å, while Ni's lie 2.53 Å from them, so that a cycle of jumps through those, which isn't tried, may be lower. So DFT had no sound path to calculate. The search ran in the learned potential PET-MAD, in a supercell of 56 atoms that repeats every 9.6 Å, with the crystal's lattice held. The vacancy and its saddles were then relaxed again in a cell of 280 atoms (16.6 Å), whose energies are given. The vacancy is lowest at Sn1. It is 0.25 eV higher at Sn2. Energies are counted from the vacancy's lowest form. The vacancy's lowest hops are one from Sn1 to Sn1, of 3.10 Å, with its saddle at 0.72 eV; one from Sn1 to Sn2, of 3.27 Å, at 0.75 eV; one from Sn1 to Sn2, of 3.34 Å along [2 0 −1], at 1.14 eV; one from Sn2 to Sn2, of 3.28 Å in the ac plane, at 1.30 eV; one from Sn2 to Sn2, of 2.95 Å in the ac plane, at 1.37 eV. Of 12 candidate hops, 6 were followed to a saddle. As the potential relaxes them, without DFT, the hops that it followed to a saddle cross the crystal along b at 0.72 eV, which fails a check and may be far off. That figure doesn't count as a value. Every barrier, place, length and energy here, but the perfect crystal's, comes from structures that the learned potential relaxed and DFT didn't. Within one search, any second potential only recalculates the energies, with no atom moved, and its figures aren't given here."]}, "run_times": {"this_calculation": ["The learned potential PET-MAD, relaxations and nudged elastic bands for a vacancy's hops (55 atoms, at least 6 paths, minima and saddles relaxed again with 279 atoms): 12 min on 16 vCPUs (AMD EPYC)."]}}